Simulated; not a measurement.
{"formula": "MgMnCu4In2", "space_group": "P4/mmm", "property": "magnetic ground state among collinear orders", "method": {"name": "r²SCAN", "program": "dft", "known_error": "On metals of V to Ni other than oxides and halides in our tests, it told rightly whether a magnet has a net moment or is an antiferromagnet in 82 of 96, made strong magnets' net moments 14% too large on average, and gave moments to 13 of 22 that have no magnetic order. Its competing phases and elements may have used any of our builds. Put on one zero, their energies agreed within 0.13 meV per atom in nine of ten, but about one magnetic run in fifty ended in another state."}, "notes": ["The moments are spins alone, and a site's is that within a sphere whose radius is about 0.4 of its atom's shortest bond.", "Moments that are too large can reverse the polarisation's sign, as they do in iron.", "In our tests r²SCAN made most magnetic metals' net moments too large, a few by over half. A weak moment can be several times too large, and even a large one may not be real."], "caution": "Some of these results are doubtful; see the notes after them.", "values": {"magnetic_order": "ferromagnetic", "kind_of_order_is_decided_in_this_method": true, "net_moment_μB_per_formula_unit": 4.08, "magnetisation_T": 0.39, "site_moments_μB": {"Mn": 3.99}, "spin_polarisation_at_fermi_level_percent": -7, "list_of_orders": [{"order": "parallel spins", "energy_meV_per_magnetic_atom": 0}, {"order": "spins opposed in none of the Mn–Mn pairs at 4.43 Å and half at 6.18 Å", "energy_meV_per_magnetic_atom": 23}, {"order": "spins opposed in none of the Mn–Mn pairs at 4.43 Å and all at 6.18 Å", "energy_meV_per_magnetic_atom": 25}, {"order": "spins opposed in all of the Mn–Mn pairs at 4.43 Å and none at 6.18 Å", "energy_meV_per_magnetic_atom": 44}]}, "structure": {"cell": {"a": 4.434, "c": 6.181}, "sites": [["Mg", "1a", 0, 0, 0], ["Mn", "1d", 0.5, 0.5, 0.5], ["Cu", "4i", 0, 0.5, 0.2601], ["In", "1b", 0, 0, 0.5], ["In", "1c", 0.5, 0.5, 0]], "relaxed_in": "r²SCAN", "starting_structure": "a calculated one from the Open Quantum Materials Database"}, "ground_state": {"method": "r²SCAN", "program": "dft", "energy_above_hull_meV_per_atom": 46}, "notes_on_the_results": {"notes": ["By their coarse meshes of k-points, the list's energies can be several meV off.", "The polarisation is averaged over about 0.1 eV, and is negative since it favours the minority spin.", "This is the lowest state found from seven collinear starts. The list's distances and energies, per Mn, are from rougher runs with fewer k-points, on the structure relaxed from parallel spins. With the two compared states relaxed and with the full k-points, the best other state (spins opposed in none of the pairs at 4.43 Å and all at 6.18 Å) lies 22 meV per Mn higher. The list leaves out further states, from +63 up."]}}